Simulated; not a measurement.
{"formula": "Zr3InS", "space_group": "C2/m", "property": "optical response and colour of a metal", "method": {"name": "r²SCAN", "program": "dft", "known_error": "In our tests on 21 metals, its reflectance near 633 nm missed the measured one by 4 percentage points in the median, but by 19 to 28 in copper, TiN and AuAl₂, and in an earlier test by 38 in VN."}, "notes": ["The spectrum is that of independent particles, without local fields or spin–orbit coupling. The free electrons' damping isn't calculated, but taken as 0.1 eV. The transitions between bands are smeared by 0.1 eV, and their lifetimes, which would smooth peaks and dips, are left out.", "A reflectance is a flat surface's at normal incidence, and the colour is that of its mirror reflection in daylight. They and ε are means over polarisations. The film is free-standing and has that mean ε, and the sunlight is AM1.5G. The sphere is far smaller than the wavelength, and a value for a range is a mean over photon energy.", "The lowest plasmon is taken as the first energy at which ε₁ rises through zero with an ε₂ under 2, or under 5 if that zero is sharp. The strongest peak of energy loss can lie far higher. Over 8 eV ε₁ often grazes zero, so the plasmon can be many eV wide, and another zero could have counted. Its energy hasn't been tested against measurement."], "structure": {"cell": {"a": 14.052, "b": 3.61, "c": 8.363, "beta": 95.3}, "sites": [["Zr", "4i", 0.0351, 0, 0.2543], ["Zr", "4i", 0.2545, 0, 0.6626], ["Zr", "4i", 0.3788, 0, 0.0508], ["In", "4i", 0.4056, 0, 0.4371], ["S", "4i", 0.1967, 0, 0.1351]], "relaxed_in": "r²SCAN", "starting_structure": "a calculated one from the Alexandria database"}, "values": {"unscreened_plasma_energy_of_free_electrons_eV": 3.11, "least_unscreened_plasma_energy_over_polarisations_eV": 1.76, "polarisation_of_plasmon_and_onset": "in the direction in which the crystal conducts best", "lowest_plasmon_eV": 16.7, "interband_onset_eV": null, "reflectance_percent": {"450 nm": 45, "550 nm": 50, "633 nm": 51, "650 nm": 51}, "permittivity_at_633_nm": {"ε1": 2.6, "ε2": 20}, "interband_ε2": {"0.5 eV": 39, "0.75 eV": 34, "1 eV": 29, "1.25 eV": 27, "1.5 eV": 22, "2 eV": 20, "3 eV": 13, "5 eV": 8.2}, "colour_CIELAB": {"L*": 76, "a*": 0, "b*": 5, "C*": 5}, "sunlight_absorbed_by_an_opaque_piece_percent": 47, "daylight_through_a_10_nm_film_percent": 26, "width_of_hyperbolic_range_eV": 0.0, "absorption_of_a_small_sphere_in_water_um2_per_um3": {"400 to 700 nm": 15, "700 to 1350 nm": 5.7}, "mean_interband_ε2_from_800_to_2500_nm": 30}, "ground_state": {"method": "r²SCAN", "program": "dft", "energy_above_hull_meV_per_atom": 54, "magnetic_order": "none"}, "notes_on_the_results": {"notes": ["The free electrons' plasma energy is 3.11 eV (4.4 along b, 2.5 at 17° from a and 1.8 at 22° from c). The plasmon is given for light polarised in the direction in which the crystal conducts best. That polarisation's ε₁ first rises through zero at 1.42 eV, but with an ε₂ of 18 that is too damped to count as a plasmon. The lowest zero that is sharp, or has little loss, is the plasmon at 16.70 eV.", "For light polarised in the direction in which the crystal conducts best, the ε₂ of the transitions between bands is already over 1 at 0.3 eV, the lowest energy that is looked at, so no onset is given. A clear window, in which it stays under 1 just above the plasmon, is looked for only where the plasmon lies under 5 eV.", "At 633 nm, depending on the polarisation, the reflectance runs from 47 to 54%, a contrast of 8 points by the unrounded values.", "The absorption of a small sphere of it in water has no strong, clear peak between 0.5 and 5 eV, but rises to 58 μm² per μm³ by 5 eV. The sphere's plasmon needs ε₁ near −3.5 and a small ε₂.", "From 4.72 eV to 6.51 eV, ε₁ is negative for one polarisation and positive for another, and that is the widest of several such stretches. But to count as hyperbolic it has to be larger in size than ε₂ in both, and no such range is 0.05 eV wide. Within that stretch it comes nearest at 5.56 eV, where ε is −1.3 + 7.7i at 23° from c and 1.2 + 7.3i at 18° from a.", "The remaining notes are on the crystal's structure and ground state.", "Another structure of this formula, one from Alexandria in space group Cmcm, lies 46 meV per atom below the crystal."]}, "run_times": {"this_property": ["r²SCAN single point with independent-particle optics (10 atoms, 360 k-points, 180-point k-mesh for the optics, 147 bands, k·p interpolation between the k-points): 54 s on 16 vCPUs (Intel Xeon)."]}}